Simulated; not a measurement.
{"step": "AlH2(dmap)* → AlH2* + dmap*", "abbreviations": {"dmap": "1-dimethylamino-2-propoxide, C5H12NO"}, "face": "θ-CuAl₂(101)", "about": "Part of a network of reactions for the thermal atomic layer deposition of CuAl2 on itself. The slab was cut from the crystal at rev-vdW-DF2's lattice (a = 6.044, c = 4.870 Å), and is 6.3 Å thick, with its lowest 42% of atoms held and Al and Cu outermost. In rev-vdW-DF2 its surface energy is 20% above that of the lowest face that was tried, (001), at chemical potentials midway between those of the film's equilibria with its two neighbouring solids. In rev-vdW-DF2's tests of this slab with Cl, CO and an adatom, a finer k-mesh than the energies' moved an energy of adsorption by up to 0.03 eV (2.5%), a wider cell (where the site was the same) by 0.01 eV (1.1%), and more held layers by 0.11 eV (10.4%), where the percentages are of those energies' mean size. By rev-vdW-DF2's static energies this ending would take up more Al even at the film's Al-poor limit, so a lone fragment here binds to a face that would probably be partly covered. The film is taken to be this form of the crystal, though it may grow in another, or be amorphous.", "method": "Plane-wave PAW DFT in our DFT code. rev-vdW-DF2 made the structures and vibrations, from starts that learned potentials proposed, and r²SCAN+rVV10, optB88-vdW and RPBE are single points on those structures. optB88-vdW is close kin to rev-vdW-DF2, so their agreement shows little, and RPBE has no dispersion, so it binds large fragments too weakly. A star marks what is adsorbed. Each fragment is alone in its cell on a clean face, where a film that grows is crowded and rough. Energies are electronic, with no zero-point energy unless they say so. The slab is Al48Cu24, with its lowest 30 atoms held, in a cell of 1.41 nm² by 25 Å, with a dipole correction. Its k-mesh is 2×2 shifted for structures and 3×3 shifted for energies, which are extrapolated from a Gaussian smearing of 0.2 eV. Each energy had a search for lower electronic states. rev-vdW-DF2's also tested for a magnet, and the other methods have spin only where it found one. Wavenumbers are with the slab held still, so by the reduced mass the stretch of a bond to one of its atoms is too low, by up to about half where that atom is much the lighter. Reactants and products are each at their lowest found, and apart, from runs that aren't among those timed here. Free molecules and solids were relaxed in rev-vdW-DF2 too, in cells and meshes of their own, and each method has one cutoff for them and the slab. Atoms count as bonded within 1.22 times the sum of their covalent radii plus 0.1 Å, and hollows of different stacking aren't told apart.", "search": "The learned potential PET-MAD began 64 scans, and refined the lowest, which it also tried at 24 other places. Another learned potential climbed from 32 copies of the lowest tops. A second search began from a low pose of AlH2(dmap)* that DFT had relaxed. DFT tried 1 of the lowest paths, and a lower one may exist. Moves between sites and conformers are taken to be faster than the step. One calculator jumped between all these structures, which is the likely cause of any warning on its trajectory's energy.", "known_errors": ["Against 15 barriers of small molecules on Ru, Rh, Ir and NiAl, derived from measurements (three are those of functionals that match molecular beams, one of them RPBE), the mean absolute error was 0.41 eV (46% of the mean size) in rev-vdW-DF2, 0.50 (55%) in r²SCAN+rVV10, 0.35 (39%) in optB88-vdW and 0.16 (18%) in RPBE. On average rev-vdW-DF2 put the 7 from the gas 0.56 eV (77%) too low, the 5 splittings on the surface 0.29 eV (31%) too low and the 3 recombinations 0.28 eV (22%) too high. In rev-vdW-DF2, 29 differences between them of over 0.2 eV (0.87 on average) were 58% off, and 86% had the right sign. So rev-vdW-DF2 missed our pass mark (0.2 eV and 25%, with differences under 50% off and 85% right in sign). RPBE met it. Trends between faces are barely tested. No measured case had a halogen, a precursor or a large ligand, or was on Mo or a silicide.", "In all 26 whole reactions that were checked against tabulated enthalpies (of metal halides, carbonyls and RuO₄), all four methods put the way from the gaseous precursor to the film too far uphill, by a mean 1.6 to 1.9 eV a molecule (47% to 57% of the mean size). Their spread doesn't show this error, and how it's shared among the steps is unknown.", "A random 162 steps were searched again on PET-MAD alone, about three times as hard and from another seed. In rev-vdW-DF2 its top was over 0.1 eV lower (about 14% of a typical barrier) in 24, and that much higher in 11. Only 10 of the lower ones were converged saddles that lead to the products, and those were at most 0.5 eV lower.", "As a test of the program alone, VASP made r²SCAN+rVV10 single points on the same structures for 1099 steps of smaller fragments without spin. Its barriers differed from our DFT code's by a mean 0.004 eV (0.6% of their mean size), and by at most 0.03."], "outcome": "The top is a saddle that was converged on DFT's forces, with a negative curvature along its mode. DFT relaxations from its two sides gave the structures before and after it. Those could stop at 0.05 eV/Å, so either may be a shelf and no true minimum. It's the highest point of a path of several stages, not all of which DFT followed.", "top_above_the_reactants_eV": {"rev-vdW-DF2": 0.98, "r²SCAN+rVV10": 1.2, "optB88-vdW": 0.9, "RPBE": 0.99, "range": "0.30 eV, 29% of their mean size (0.30 eV without RPBE)"}, "top_above_the_free_molecule_eV": {"rev-vdW-DF2": -0.76, "r²SCAN+rVV10": -1.03, "optB88-vdW": -0.83, "RPBE": 0.37, "range": "1.40 eV, 187% of their mean size (0.27 eV without RPBE)", "signs": "differ, but only by RPBE's"}, "reaction_energy_eV": {"rev-vdW-DF2": 0.34, "r²SCAN+rVV10": 0.67, "optB88-vdW": 0.29, "RPBE": 0.55, "range": "0.38 eV, 82% of their mean size (0.38 eV without RPBE)", "signs": "agree"}, "rates": {"about": "By transition-state theory, at kT/h over the highest in free energy of the top and the two sides, with no tunnelling, diffusion or count of equivalent paths. Where two fragments meet, a constant is per site, and is to be multiplied by both coverages. The adsorbate's atoms vibrate harmonically on a rigid slab, with imaginary modes and those under 50 cm⁻¹ raised to that, which understates the entropy of what is loosely bound.", "°C": [200, 300, 400], "forward": {"rev-vdW-DF2_zero_point_change_to_the_top_eV": -0.02, "rev-vdW-DF2_prefactor_over_the_top_at_300_°C_per_s": "7.0e+12", "log10_rate_constant_per_s": {"rev-vdW-DF2": [2.6, 4.5, 5.7], "r²SCAN+rVV10": [0.3, 2.5, 4.1], "optB88-vdW": [3.4, 5.1, 6.3], "RPBE": [2.6, 4.4, 5.7], "range": [3.1, 2.6, 2.2], "range_without_RPBE": [3.1, 2.6, 2.2]}}, "backward": {"rev-vdW-DF2_zero_point_change_to_the_top_eV": 0.0, "rev-vdW-DF2_prefactor_over_the_top_at_300_°C_per_s": "4.2e+12", "log10_rate_constant_per_s": {"rev-vdW-DF2": [5.9, 7.1, 7.9], "r²SCAN+rVV10": [7.0, 8.0, 8.7], "optB88-vdW": [6.1, 7.3, 8.1], "RPBE": [7.9, 8.8, 9.3], "range": [2.0, 1.7, 1.4], "range_without_RPBE": [1.1, 0.9, 0.8]}}, "from_the_gas": {"about": "Of an ideal gas that is trapped at every collision, and then either leaves or takes this step, on 15 sites a nm².", "collisions_per_site_and_s_at_10_Pa": [7100.0, 6400.0, 5900.0], "log10_chance_per_collision": {"rev-vdW-DF2": [0.0, 0.0, -0.2], "r²SCAN+rVV10": [0.0, 0.0, 0.0], "optB88-vdW": [0.0, 0.0, -0.1], "RPBE": [-9.6, -8.8, -8.2], "range": [9.6, 8.8, 8.2], "range_without_RPBE": [0.0, 0.0, 0.2]}}}, "in_rev-vdW-DF2": {"apart": {"AlH2(dmap)*": "Al to 2 Al and 1 Cu; O to 1 Al; H to 1 Al and 1 Cu", "AlH2*": "Al to 2 Al and 1 Cu; H to 1 Al", "dmap*": "O to 2 Al; N to 1 Al"}, "along_the_path": {"before": {"eV_against_the_top_on_the_structures_mesh": -0.44, "parting_Al1–N12_Å": 2.12, "bonded": "Al to 2 Al and 1 Cu; O to 1 Al and 1 Cu; H to 1 Al"}, "top": {"eV_against_the_top_on_the_structures_mesh": 0.0, "parting_Al1–N12_Å": 3.3, "bonded": "Al to 2 Al and 1 Cu; O to 1 Al and 1 Cu; H to 1 Al"}, "after": {"eV_against_the_top_on_the_structures_mesh": -0.17, "parting_Al1–N12_Å": 3.75, "bonded": "Al to 2 Al and 1 Cu; O to 1 Al and 1 Cu; N to 1 Al; H to 1 Al"}}, "at_the_top": {"bonds_to_the_slab_Å": {"Al1–Cu(s)": [2.35], "Al1–Al(s)": [2.75, 2.8], "O8–Al(s)": [1.76], "O8–Cu(s)": [2.12], "H21–Al(s)": [1.86]}, "own_bonds_Å": {"C2–C6": 1.52, "C6–O8": 1.43, "C6–C9": 1.53, "C9–N12": 1.46, "N12–C13": 1.47, "N12–C17": 1.46, "Al1–H21": 1.7, "Al1–H22": 1.59}, "bader_charge_e": -0.64, "bader_charges_e": {"Al1": 1.72, "C2": 0.02, "C6": 0.5, "O8": -1.35, "C9": 0.33, "N12": -0.97, "C13": 0.32, "C17": 0.32}, "work_function_eV": {"clean": 4.6, "with_it": 4.04}, "d_band_centre_of_the_bonded_atoms_when_clean_eV": -3.3, "largest_move_of_a_slab_atom_Å": 0.41, "wavenumbers_cm-1": "23i 55 64 71 99 122 140 154 184 220 241 267 284 290 302 376 379 398 408 467 478 492 544 557 826 866 909 931 990 1018 1029 1057 1076 1084 1125 1144 1178 1248 1258 1303 1344 1351 1361 1385 1413 1425 1428 1432 1437 1442 1443 1448 1456 1860 2805 2828 2843 2899 2933 2949 2978 2981 3003 3008 3024 3040", "structure_Å": "Al1 0.00 0.00 1.70; C2 0.98 -4.88 2.86; H3 1.15 -5.77 2.23; H4 -0.02 -4.48 2.63; H5 1.01 -5.19 3.91; C6 2.04 -3.83 2.58; H7 3.04 -4.27 2.76; O8 2.03 -3.47 1.19; C9 1.87 -2.62 3.50; H10 2.17 -2.96 4.52; H11 0.80 -2.34 3.56; N12 2.62 -1.43 3.10; C13 2.52 -0.40 4.15; H14 2.99 0.53 3.79; H15 3.04 -0.72 5.07; H16 1.47 -0.20 4.39; C17 4.03 -1.72 2.87; H18 4.56 -0.79 2.60; H19 4.52 -2.15 3.77; H20 4.16 -2.43 2.03; H21 1.24 1.11 1.36; H22 -0.32 -0.25 3.24; Al(s) 1.65 0.78 -0.43; Cu(s) -0.44 -0.94 -0.40; Al(s) -1.77 1.20 -0.02; Cu(s) 2.78 -4.79 -0.29; Al(s) 1.49 -2.26 0.02"}}, "notes": ["No barrier was sought between the gas and its adsorbed state."], "run_times": ["a search for a fragment's poses with the learned potential PET-MAD (94 atoms): 872 s on 16 vCPUs (Intel Xeon).", "a search for a step's saddles with the learned potential PET-MAD, 2 runs (94 atoms): 2,225 to 4,319 s each on 16 vCPUs (AMD EPYC).", "rev-vdW-DF2 search for a saddle and its ends in our DFT code, with the learned potential PET-MAD choosing the steps, 2 runs (94 atoms): 668 to 968 s each on 16 vCPUs (AMD EPYC, Intel Xeon).", "rev-vdW-DF2 relaxation of a slab in our DFT code (72 atoms): 53 s on 16 vCPUs (Intel Xeon).", "rev-vdW-DF2 single point on a slab in our DFT code, with a search for lower electronic states, 3 runs (72 to 94 atoms): 18 to 295 s each on 16 vCPUs (AMD EPYC, Intel Xeon).", "r²SCAN+rVV10 single point on a slab in our DFT code, with a search for lower electronic states, 2 runs (72 to 94 atoms): 127 to 322 s each on 16 vCPUs (AMD EPYC, Intel Xeon).", "optB88-vdW single point on a slab in our DFT code, with a search for lower electronic states, 2 runs (72 to 94 atoms): 32 to 48 s each on 16 vCPUs (AMD EPYC, Intel Xeon).", "RPBE single point on a slab in our DFT code, with a search for lower electronic states, 2 runs (72 to 94 atoms): 27 to 60 s each on 16 vCPUs (AMD EPYC, Intel Xeon).", "searches for saddles and their ends with a learned potential, and not DFT (94 atoms): 34 s on one shared H100.", "rev-vdW-DF2 force constants of an adsorbate by finite differences in our DFT code, 4 runs (94 atoms): 376 to 1,047 s each on 16 vCPUs (AMD EPYC, Intel Xeon)."]}